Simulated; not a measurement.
{"formula": "YSc2In3Se6", "space_group": "C2/m", "property": "point defect", "of": {"defect": "In vacancy", "site": ["In", "4h", 0, 0.1625, 0.5]}, "method": {"name": "HSE06 supercell at one k-point, with the atoms held where r²SCAN+rVV10 left them after a search in PBEsol, and corrected for its size", "program": "VASP 6.6.1, with our DFT code for the band gap and the permittivities, and pydefect 0.10.1 for the correction"}, "notes": ["Charges from +1 to −1 were calculated, in a supercell of 48 atoms whose images lie 11.2 Å apart. There, at one mean-value k-point, away from Γ, VASP relaxed seven defect structures with PBEsol, and then, with r²SCAN+rVV10, the best at each charge that the defect held. A relaxation stops, often at its first step in the second functional, once it is predicted to gain under 4 meV more in the first or 8 meV in the second, and that gain is counted. One that runs out of steps may have up to 50 meV left. The size correction (after Kumagai and Oba) uses a static permittivity of 30 to 54 by axis. Of two sites it is on the one that is lowest at a charge of −1, by 0.02 eV in PBEsol. Its other charges were started only there, and on another site its levels may differ.", "A shallow level's depth isn't the hybrid's own, since the model takes its mass and permittivity from the study in r²SCAN."], "caution": "Some of these results are doubtful; see the notes after them.", "values": {"host_band_gap_eV": 0.73, "stable_charges": [0, -1], "transition_levels": [{"charges": "0/-1", "above_valence_band_eV": 0.0, "below_conduction_band_eV": 0.73, "kind": "shallow acceptor"}]}, "structure": {"cell": {"a": 6.879, "b": 11.895, "c": 7.959, "beta": 106.67}, "sites": [["Y", "2a", 0, 0, 0], ["Sc", "4g", 0, 0.3332, 0], ["In", "2d", 0, 0.5, 0.5], ["In", "4h", 0, 0.1625, 0.5], ["Se", "4i", 0.2799, 0, 0.7994], ["Se", "8j", 0.2414, 0.1733, 0.2053]], "relaxed_in": "r²SCAN+rVV10", "starting_structure": "a calculated one from the Alexandria database"}, "ground_state": {"method": "r²SCAN+rVV10", "program": "our DFT code", "energy_above_hull_meV_per_atom": 40, "magnetic_order": "none"}, "notes_on_the_results": {"notes": ["VASP then ran HSE06 on two of the defect's structures and on the perfect cell, with the atoms held. Those are the states that were stable in r²SCAN or might become so, and the hybrid hasn't tested any other charge. The valence-band top is the perfect cell's highest level, moved by r²SCAN's step from its k-point to the true top, and the gap of 0.7 eV is HSE06's by our DFT code.", "As the Fermi level rises through the gap, the defect's charge goes from 0 to −1. (0/−1) is shallow: no deeper state of its hole was found, and a hydrogen-like model with a calculated band mass of 0.22 free-electron masses binds it by under 0.01 eV. No positive state was found to be stable in the gap.", "Counting from the valence-band top, the study from r²SCAN+rVV10's energies, in the same gap, has (0/−1) shallow, under 0.01 eV from the valence-band top by a hydrogen-like model.", "At a charge of −1, its 6 nearest Se (at first 3.18 to 3.24 Å away) move by under 0.05 Å on average, and its nearest In (at first 3.87 Å away) moves about 0.1 Å inwards.", "In HSE06 some of the charge is in a band at a charge of 0, so that state is left out.", "These further numbers aren't settled. A state at a charge of 0 isn't counted, since some of the charge is in a band. If it is counted, then by HSE06's own states, at 0 and −1, (0/−1) lies 0.61 eV inside the valence band. The energy of so spread a hole depends on the cell. At its one k-point, the perfect crystal's highest filled level lies 0.74 eV below the valence-band top, and the hole gains up to 0.10 eV by exchange with itself.", "The remaining notes are on the crystal's structure and ground state.", "In r²SCAN+rVV10, a gap as narrow as this crystal's is often half the real one, or less."], "on_the_method": {"known_error": "This sort of defect wasn't checked systematically, but donors' levels deeper than 0.1 eV were 0.3 eV from measured ones on average, and anion vacancies' 0.5 eV."}}, "run_times": {"this_property": ["Our DFT code, r²SCAN single point (12 atoms, 30 k-points): 13 s on 4 vCPUs (AMD EPYC).", "Our DFT code, r²SCAN single point (12 atoms, 160 k-points): 11 s on 16 vCPUs (AMD EPYC).", "Our DFT code, r²SCAN single point with band energies, 2 runs (12 atoms, 84 k-points): 10 s (bands at 36 k-points) and 17 s (bands at 135 k-points) on 16 vCPUs (AMD EPYC).", "Our DFT code, HSE06 single point with band energies (12 atoms, 48 k-points, bands at 4 k-points): 3.6 min on 16 vCPUs (AMD EPYC).", "Our DFT code, r²SCAN single point with band energies (12 atoms, 63 k-points, bands at 4 k-points): 14 s on 4 vCPUs (AMD EPYC).", "Our DFT code, r²SCAN DFPT Γ-point phonons, permittivity and Born charges with their ground state (12 atoms, 84 k-points, 525-point k-mesh for the density and further k-points of its own for the field's response): 5.2 min on 16 vCPUs (AMD EPYC).", "pydefect, finite-size charge corrections, 7 runs: 2 s each on 4 vCPUs, summing to 14 s.", "Its runs, timed or not, include those on the perfect crystal, and the semilocal search for the defect's structures."]}}